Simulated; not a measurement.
{"series": "on several surfaces: first AlMe₃ monomer binds at X–H and loses Me as CH₄; and in this step the grafted group loses Me as CH₄ to another X–H", "what_changes": "the surface", "about": "These values are gathered from the members' own records, and the series may have further members that aren't given here. A pair of members is compared in the methods that have both. The methods disagree on it if two put it in opposite orders, each by more than any stated margin, and it's otherwise too close to tell if one is within that margin. Signs are counted likewise. A percentage is null where the mean size is within the margin. Agreement between methods doesn't show that they're right.", "quantities": [{"quantity": "the barrier from the lowest earlier minimum on the surface to the saddle, in eV", "methods_and_checks": [{"for": ["hydroxylated monoclinic HfO₂(-111), with 2.3 terminal OH and 2.3 bridging OH per nm²", "hydroxylated monoclinic HfO₂(001), with 7.6 bridging OH per nm²"], "about": "Plane-wave PAW DFT on slabs in VASP 6.6.1, with no zero-point terms. A learned potential proposed the structures, r²SCAN+rVV10 converged them, and any other method is a single point on those. This sort of step missed our check against measurements. Against 4 measured apparent activation energies, of silanes with silica's OH and of water with Al–CH₃, with zero-point terms added, r²SCAN+rVV10 was off by 0.27 eV on average (31% of their mean size), and too low in 2. On the same structures the error was 0.26 eV (30%) in HSE06-D3(BJ), 0.28 eV (33%) in rev-vdW-DF2, 0.48 eV (56%) in RPBE. Of 5 differences over 0.3 eV between those cases, r²SCAN+rVV10 had the right sign in 3, and was off by 0.45 eV (55%) on average. One reference was measured in supercritical CO₂, and one is our slope through two measured rates. No barrier of a metal precursor, or on a nitride, was checked. As a rough test of energies, one molecule's ligand exchanges in r²SCAN+rVV10 released this share of a whole cycle's measured heat, which includes the film's condensation: 72% for Al₂O₃. These checks, and any counts of repeated searches, are from calculations in our DFT code, another code. On our DFT code's structures for 81 cases, VASP's barriers and energies differed from that code's by a mean 0.016 eV in r²SCAN+rVV10 (1.4% of their mean size), by 0.009 eV or less in HSE06-D3(BJ) and RPBE (under 1%), and by 0.031 eV in rev-vdW-DF2 (3%). In the 38 quickest of 64 cases that were repeated whole, r²SCAN+rVV10's values differed by a median 0.013 eV (1%). But three of those searches ended with another path or site, and had values up to fourfold, or 1.5 eV, apart. RPBE has no dispersion term, so can put a state that dispersion binds, as it does a large adsorbed molecule, far too high. The methods' agreement is therefore also counted without it."}, {"for": ["α-cristobalite SiO₂(101) with 4.9 single silanols per nm²", "β-Si₃N₄(0001) with 6.0 NH₂ and 6.0 NH per nm²"], "about": "Plane-wave PAW DFT on slabs in VASP 6.6.1, with no zero-point terms. A learned potential proposed the structures, r²SCAN+rVV10 converged them, and any other method is a single point on those. This sort of step missed our check against measurements. Against 4 measured apparent activation energies, of silanes with silica's OH and of water with Al–CH₃, with zero-point terms added, r²SCAN+rVV10 was off by 0.27 eV on average (31% of their mean size), and too low in 2. On the same structures the error was 0.26 eV (30%) in HSE06-D3(BJ), 0.28 eV (33%) in rev-vdW-DF2, 0.48 eV (56%) in RPBE. Of 5 differences over 0.3 eV between those cases, r²SCAN+rVV10 had the right sign in 3, and was off by 0.45 eV (55%) on average. One reference was measured in supercritical CO₂, and one is our slope through two measured rates. No barrier of a metal precursor, or on a nitride, was checked. As a rough test of energies, one molecule's ligand exchanges in r²SCAN+rVV10 released this share of a whole cycle's measured heat, which includes the film's condensation: 72% for Al₂O₃. These checks, and any counts of repeated searches, are from calculations in our DFT code, another code. On our DFT code's structures for 81 cases, VASP's barriers and energies differed from that code's by a mean 0.016 eV in r²SCAN+rVV10 (1.4% of their mean size), by 0.009 eV or less in HSE06-D3(BJ) and RPBE (under 1%), and by 0.031 eV in rev-vdW-DF2 (3%). In the 38 quickest of 64 cases that were repeated whole, r²SCAN+rVV10's values differed by a median 0.013 eV (1%). But three of those searches ended with another path or site, and had values up to fourfold, or 1.5 eV, apart. RPBE has no dispersion term, so can put a state that dispersion binds, as it does a large adsorbed molecule, far too high. The methods' agreement is therefore also counted without it. A value “on a cluster” is a hybrid's on the slab, corrected to the named method on a cluster that is cut from it, and so isn't independent of that hybrid's."}], "members": [{"member": "hydroxylated monoclinic HfO₂(-111), with 2.3 terminal OH and 2.3 bridging OH per nm²", "r²SCAN+rVV10": 1.31, "HSE06-D3(BJ)": 1.36, "rev-vdW-DF2": 1.23, "RPBE": 1.2}, {"member": "hydroxylated monoclinic HfO₂(001), with 7.6 bridging OH per nm²", "note": "Its own record lists a doubt.", "r²SCAN+rVV10": 0.67, "HSE06-D3(BJ)": 0.71, "rev-vdW-DF2": 0.63, "RPBE": 0.57}, {"member": "α-cristobalite SiO₂(101) with 4.9 single silanols per nm²", "r²SCAN+rVV10": 0.58, "CCSD(T) on a cluster": 0.75, "HSE06-D3(BJ)": 0.61, "rev-vdW-DF2": 0.56, "RPBE": 0.56, "ωB97M-V on a cluster": 0.72}, {"member": "β-Si₃N₄(0001) with 6.0 NH₂ and 6.0 NH per nm²", "note": "Its own record lists a doubt. Its path starts with a bond already parted, so its barrier may be only a later part's.", "r²SCAN+rVV10": 0.58, "HSE06-D3(BJ)": 0.63, "rev-vdW-DF2": 0.56, "RPBE": 0.54, "ωB97M-V on a cluster": 0.8}], "agreement": {"margin": 0.03, "all methods but RPBE and CCSD(T) on a cluster and ωB97M-V on a cluster": {"on_each_member's_sign": {"agree": 4, "disagree": 0}, "on_each_pair's_order": {"agree": 5, "disagree": 0, "too_close_to_tell": 1}}, "all methods": {"on_each_member's_sign": {"agree": 4, "disagree": 0}, "on_each_pair's_order": {"agree": 3, "disagree": 0, "too_close_to_tell": 3}}, "HSE06-D3(BJ) against r²SCAN+rVV10": {"on_each_member's_sign": {"agree": 4, "disagree": 0}, "on_each_pair's_order": {"agree": 5, "disagree": 0, "too_close_to_tell": 1}, "mean_difference": 0.0425, "mean_absolute_difference_as_percent_of_the_mean_size": 5.4, "mean_absolute_difference_in_changes_between_members_as_percent_of_their_mean_size": 3.1}, "rev-vdW-DF2 against r²SCAN+rVV10": {"on_each_member's_sign": {"agree": 4, "disagree": 0}, "on_each_pair's_order": {"agree": 5, "disagree": 0, "too_close_to_tell": 1}, "mean_difference": -0.04, "mean_absolute_difference_as_percent_of_the_mean_size": 5.1, "mean_absolute_difference_in_changes_between_members_as_percent_of_their_mean_size": 8.8}, "RPBE against r²SCAN+rVV10": {"on_each_member's_sign": {"agree": 4, "disagree": 0}, "on_each_pair's_order": {"agree": 3, "disagree": 0, "too_close_to_tell": 3}, "mean_difference": -0.0675, "mean_absolute_difference_as_percent_of_the_mean_size": 8.6, "mean_absolute_difference_in_changes_between_members_as_percent_of_their_mean_size": 14.5}, "ωB97M-V on a cluster against r²SCAN+rVV10": {"on_each_member's_sign": {"agree": 2, "disagree": 0}, "on_each_pair's_order": {"agree": 0, "disagree": 0, "too_close_to_tell": 1}, "mean_difference": 0.18, "mean_absolute_difference_as_percent_of_the_mean_size": 31.0, "mean_absolute_difference_in_changes_between_members_as_percent_of_their_mean_size": null}}}, {"quantity": "the largest rise on the whole way from the reactants to the products, any desorption included, in eV", "methods_and_checks": [{"for": ["hydroxylated monoclinic HfO₂(-111), with 2.3 terminal OH and 2.3 bridging OH per nm²", "hydroxylated monoclinic HfO₂(001), with 7.6 bridging OH per nm²"], "about": "Plane-wave PAW DFT on slabs in VASP 6.6.1, with no zero-point terms. A learned potential proposed the structures, r²SCAN+rVV10 converged them, and any other method is a single point on those. This sort of step missed our check against measurements. Against 4 measured apparent activation energies, of silanes with silica's OH and of water with Al–CH₃, with zero-point terms added, r²SCAN+rVV10 was off by 0.27 eV on average (31% of their mean size), and too low in 2. On the same structures the error was 0.26 eV (30%) in HSE06-D3(BJ), 0.28 eV (33%) in rev-vdW-DF2, 0.48 eV (56%) in RPBE. Of 5 differences over 0.3 eV between those cases, r²SCAN+rVV10 had the right sign in 3, and was off by 0.45 eV (55%) on average. One reference was measured in supercritical CO₂, and one is our slope through two measured rates. No barrier of a metal precursor, or on a nitride, was checked. As a rough test of energies, one molecule's ligand exchanges in r²SCAN+rVV10 released this share of a whole cycle's measured heat, which includes the film's condensation: 72% for Al₂O₃. These checks, and any counts of repeated searches, are from calculations in our DFT code, another code. On our DFT code's structures for 81 cases, VASP's barriers and energies differed from that code's by a mean 0.016 eV in r²SCAN+rVV10 (1.4% of their mean size), by 0.009 eV or less in HSE06-D3(BJ) and RPBE (under 1%), and by 0.031 eV in rev-vdW-DF2 (3%). In the 38 quickest of 64 cases that were repeated whole, r²SCAN+rVV10's values differed by a median 0.013 eV (1%). But three of those searches ended with another path or site, and had values up to fourfold, or 1.5 eV, apart. RPBE has no dispersion term, so can put a state that dispersion binds, as it does a large adsorbed molecule, far too high. The methods' agreement is therefore also counted without it."}, {"for": ["α-cristobalite SiO₂(101) with 4.9 single silanols per nm²", "β-Si₃N₄(0001) with 6.0 NH₂ and 6.0 NH per nm²"], "about": "Plane-wave PAW DFT on slabs in VASP 6.6.1, with no zero-point terms. A learned potential proposed the structures, r²SCAN+rVV10 converged them, and any other method is a single point on those. This sort of step missed our check against measurements. Against 4 measured apparent activation energies, of silanes with silica's OH and of water with Al–CH₃, with zero-point terms added, r²SCAN+rVV10 was off by 0.27 eV on average (31% of their mean size), and too low in 2. On the same structures the error was 0.26 eV (30%) in HSE06-D3(BJ), 0.28 eV (33%) in rev-vdW-DF2, 0.48 eV (56%) in RPBE. Of 5 differences over 0.3 eV between those cases, r²SCAN+rVV10 had the right sign in 3, and was off by 0.45 eV (55%) on average. One reference was measured in supercritical CO₂, and one is our slope through two measured rates. No barrier of a metal precursor, or on a nitride, was checked. As a rough test of energies, one molecule's ligand exchanges in r²SCAN+rVV10 released this share of a whole cycle's measured heat, which includes the film's condensation: 72% for Al₂O₃. These checks, and any counts of repeated searches, are from calculations in our DFT code, another code. On our DFT code's structures for 81 cases, VASP's barriers and energies differed from that code's by a mean 0.016 eV in r²SCAN+rVV10 (1.4% of their mean size), by 0.009 eV or less in HSE06-D3(BJ) and RPBE (under 1%), and by 0.031 eV in rev-vdW-DF2 (3%). In the 38 quickest of 64 cases that were repeated whole, r²SCAN+rVV10's values differed by a median 0.013 eV (1%). But three of those searches ended with another path or site, and had values up to fourfold, or 1.5 eV, apart. RPBE has no dispersion term, so can put a state that dispersion binds, as it does a large adsorbed molecule, far too high. The methods' agreement is therefore also counted without it. A value “on a cluster” is a hybrid's on the slab, corrected to the named method on a cluster that is cut from it, and so isn't independent of that hybrid's."}], "members": [{"member": "hydroxylated monoclinic HfO₂(-111), with 2.3 terminal OH and 2.3 bridging OH per nm²", "r²SCAN+rVV10": 1.31, "HSE06-D3(BJ)": 1.36, "rev-vdW-DF2": 1.23, "RPBE": 1.2}, {"member": "hydroxylated monoclinic HfO₂(001), with 7.6 bridging OH per nm²", "note": "Its own record lists a doubt.", "r²SCAN+rVV10": 0.67, "HSE06-D3(BJ)": 0.71, "rev-vdW-DF2": 0.63, "RPBE": 0.57}, {"member": "α-cristobalite SiO₂(101) with 4.9 single silanols per nm²", "r²SCAN+rVV10": 0.58, "CCSD(T) on a cluster": 0.75, "HSE06-D3(BJ)": 0.61, "rev-vdW-DF2": 0.56, "RPBE": 0.56, "ωB97M-V on a cluster": 0.72}, {"member": "β-Si₃N₄(0001) with 6.0 NH₂ and 6.0 NH per nm²", "note": "Its own record lists a doubt. Its path starts with a bond already parted, so its barrier may be only a later part's.", "r²SCAN+rVV10": 0.58, "HSE06-D3(BJ)": 0.63, "rev-vdW-DF2": 0.56, "RPBE": 0.54, "ωB97M-V on a cluster": 0.8}], "agreement": {"margin": 0.03, "all methods but RPBE and CCSD(T) on a cluster and ωB97M-V on a cluster": {"on_each_member's_sign": {"agree": 4, "disagree": 0}, "on_each_pair's_order": {"agree": 5, "disagree": 0, "too_close_to_tell": 1}}, "all methods": {"on_each_member's_sign": {"agree": 4, "disagree": 0}, "on_each_pair's_order": {"agree": 3, "disagree": 0, "too_close_to_tell": 3}}, "HSE06-D3(BJ) against r²SCAN+rVV10": {"on_each_member's_sign": {"agree": 4, "disagree": 0}, "on_each_pair's_order": {"agree": 5, "disagree": 0, "too_close_to_tell": 1}, "mean_difference": 0.0425, "mean_absolute_difference_as_percent_of_the_mean_size": 5.4, "mean_absolute_difference_in_changes_between_members_as_percent_of_their_mean_size": 3.1}, "rev-vdW-DF2 against r²SCAN+rVV10": {"on_each_member's_sign": {"agree": 4, "disagree": 0}, "on_each_pair's_order": {"agree": 5, "disagree": 0, "too_close_to_tell": 1}, "mean_difference": -0.04, "mean_absolute_difference_as_percent_of_the_mean_size": 5.1, "mean_absolute_difference_in_changes_between_members_as_percent_of_their_mean_size": 8.8}, "RPBE against r²SCAN+rVV10": {"on_each_member's_sign": {"agree": 4, "disagree": 0}, "on_each_pair's_order": {"agree": 3, "disagree": 0, "too_close_to_tell": 3}, "mean_difference": -0.0675, "mean_absolute_difference_as_percent_of_the_mean_size": 8.6, "mean_absolute_difference_in_changes_between_members_as_percent_of_their_mean_size": 14.5}, "ωB97M-V on a cluster against r²SCAN+rVV10": {"on_each_member's_sign": {"agree": 2, "disagree": 0}, "on_each_pair's_order": {"agree": 0, "disagree": 0, "too_close_to_tell": 1}, "mean_difference": 0.18, "mean_absolute_difference_as_percent_of_the_mean_size": 31.0, "mean_absolute_difference_in_changes_between_members_as_percent_of_their_mean_size": null}}}, {"quantity": "the reaction energy, in eV", "methods_and_checks": [{"for": ["hydroxylated monoclinic HfO₂(-111), with 2.3 terminal OH and 2.3 bridging OH per nm²", "hydroxylated monoclinic HfO₂(001), with 7.6 bridging OH per nm²"], "about": "Plane-wave PAW DFT on slabs in VASP 6.6.1, with no zero-point terms. A learned potential proposed the structures, r²SCAN+rVV10 converged them, and any other method is a single point on those. This sort of step missed our check against measurements. Against 4 measured apparent activation energies, of silanes with silica's OH and of water with Al–CH₃, with zero-point terms added, r²SCAN+rVV10 was off by 0.27 eV on average (31% of their mean size), and too low in 2. On the same structures the error was 0.26 eV (30%) in HSE06-D3(BJ), 0.28 eV (33%) in rev-vdW-DF2, 0.48 eV (56%) in RPBE. Of 5 differences over 0.3 eV between those cases, r²SCAN+rVV10 had the right sign in 3, and was off by 0.45 eV (55%) on average. One reference was measured in supercritical CO₂, and one is our slope through two measured rates. No barrier of a metal precursor, or on a nitride, was checked. As a rough test of energies, one molecule's ligand exchanges in r²SCAN+rVV10 released this share of a whole cycle's measured heat, which includes the film's condensation: 72% for Al₂O₃. These checks, and any counts of repeated searches, are from calculations in our DFT code, another code. On our DFT code's structures for 81 cases, VASP's barriers and energies differed from that code's by a mean 0.016 eV in r²SCAN+rVV10 (1.4% of their mean size), by 0.009 eV or less in HSE06-D3(BJ) and RPBE (under 1%), and by 0.031 eV in rev-vdW-DF2 (3%). In the 38 quickest of 64 cases that were repeated whole, r²SCAN+rVV10's values differed by a median 0.013 eV (1%). But three of those searches ended with another path or site, and had values up to fourfold, or 1.5 eV, apart. RPBE has no dispersion term, so can put a state that dispersion binds, as it does a large adsorbed molecule, far too high. The methods' agreement is therefore also counted without it."}, {"for": ["α-cristobalite SiO₂(101) with 4.9 single silanols per nm²", "β-Si₃N₄(0001) with 6.0 NH₂ and 6.0 NH per nm²"], "about": "Plane-wave PAW DFT on slabs in VASP 6.6.1, with no zero-point terms. A learned potential proposed the structures, r²SCAN+rVV10 converged them, and any other method is a single point on those. This sort of step missed our check against measurements. Against 4 measured apparent activation energies, of silanes with silica's OH and of water with Al–CH₃, with zero-point terms added, r²SCAN+rVV10 was off by 0.27 eV on average (31% of their mean size), and too low in 2. On the same structures the error was 0.26 eV (30%) in HSE06-D3(BJ), 0.28 eV (33%) in rev-vdW-DF2, 0.48 eV (56%) in RPBE. Of 5 differences over 0.3 eV between those cases, r²SCAN+rVV10 had the right sign in 3, and was off by 0.45 eV (55%) on average. One reference was measured in supercritical CO₂, and one is our slope through two measured rates. No barrier of a metal precursor, or on a nitride, was checked. As a rough test of energies, one molecule's ligand exchanges in r²SCAN+rVV10 released this share of a whole cycle's measured heat, which includes the film's condensation: 72% for Al₂O₃. These checks, and any counts of repeated searches, are from calculations in our DFT code, another code. On our DFT code's structures for 81 cases, VASP's barriers and energies differed from that code's by a mean 0.016 eV in r²SCAN+rVV10 (1.4% of their mean size), by 0.009 eV or less in HSE06-D3(BJ) and RPBE (under 1%), and by 0.031 eV in rev-vdW-DF2 (3%). In the 38 quickest of 64 cases that were repeated whole, r²SCAN+rVV10's values differed by a median 0.013 eV (1%). But three of those searches ended with another path or site, and had values up to fourfold, or 1.5 eV, apart. RPBE has no dispersion term, so can put a state that dispersion binds, as it does a large adsorbed molecule, far too high. The methods' agreement is therefore also counted without it. A value “on a cluster” is a hybrid's on the slab, corrected to the named method on a cluster that is cut from it, and so isn't independent of that hybrid's."}], "members": [{"member": "hydroxylated monoclinic HfO₂(-111), with 2.3 terminal OH and 2.3 bridging OH per nm²", "r²SCAN+rVV10": 0.12, "HSE06-D3(BJ)": 0.14, "rev-vdW-DF2": 0.0, "RPBE": -0.51}, {"member": "hydroxylated monoclinic HfO₂(001), with 7.6 bridging OH per nm²", "note": "Its own record lists a doubt.", "r²SCAN+rVV10": -0.85, "HSE06-D3(BJ)": -0.85, "rev-vdW-DF2": -0.95, "RPBE": -1.63}, {"member": "α-cristobalite SiO₂(101) with 4.9 single silanols per nm²", "note": "In RPBE another of its products lies lower.", "r²SCAN+rVV10": -0.82, "HSE06-D3(BJ)": -0.76, "rev-vdW-DF2": -0.87, "RPBE": -1.09}, {"member": "β-Si₃N₄(0001) with 6.0 NH₂ and 6.0 NH per nm²", "note": "Its own record lists a doubt. Its path starts with a bond already parted, so its barrier may be only a later part's.", "r²SCAN+rVV10": -0.89, "HSE06-D3(BJ)": -0.87, "rev-vdW-DF2": -0.91, "RPBE": -1.6, "ωB97M-V on a cluster": -0.83}], "agreement": {"margin": 0.03, "all methods but RPBE and ωB97M-V on a cluster": {"on_each_member's_sign": {"agree": 3, "disagree": 0, "too_close_to_tell": 1}, "on_each_pair's_order": {"agree": 4, "disagree": 1, "too_close_to_tell": 1}}, "all methods": {"on_each_member's_sign": {"agree": 3, "disagree": 1}, "on_each_pair's_order": {"agree": 4, "disagree": 1, "too_close_to_tell": 1}}, "HSE06-D3(BJ) against r²SCAN+rVV10": {"on_each_member's_sign": {"agree": 4, "disagree": 0}, "on_each_pair's_order": {"agree": 4, "disagree": 0, "too_close_to_tell": 2}, "mean_difference": 0.025, "mean_absolute_difference_as_percent_of_the_mean_size": 3.7, "mean_absolute_difference_in_changes_between_members_as_percent_of_their_mean_size": 5.9}, "rev-vdW-DF2 against r²SCAN+rVV10": {"on_each_member's_sign": {"agree": 3, "disagree": 0, "too_close_to_tell": 1}, "on_each_pair's_order": {"agree": 4, "disagree": 1, "too_close_to_tell": 1}, "mean_difference": -0.0725, "mean_absolute_difference_as_percent_of_the_mean_size": 10.8, "mean_absolute_difference_in_changes_between_members_as_percent_of_their_mean_size": 11.4}, "RPBE against r²SCAN+rVV10": {"on_each_member's_sign": {"agree": 3, "disagree": 1}, "on_each_pair's_order": {"agree": 4, "disagree": 0, "too_close_to_tell": 2}, "mean_difference": -0.598, "mean_absolute_difference_as_percent_of_the_mean_size": 89.2, "mean_absolute_difference_in_changes_between_members_as_percent_of_their_mean_size": 52.6}}}]}